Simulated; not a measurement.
{"formula": "Ba2Al4Ge3Si", "space_group": "P-4m2", "property": "band gap", "method": {"name": "HSE06, without phonons or spin–orbit coupling", "program": "dft", "known_error": "In our tests HSE06 closed several narrow gaps, of up to 0.3 eV, and an optical one of 0.75 eV. A zero can also be false where the real crystal has a lower symmetry."}, "values": {"band_gap_eV": 0.0}, "structure": {"cell": {"a": 4.76, "c": 10.072}, "sites": [["Ba", "2g", 0, 0.5, 0.2591], ["Al", "1a", 0, 0, 0], ["Al", "1b", 0.5, 0.5, 0], ["Al", "2g", 0, 0.5, 0.6109], ["Ge", "1c", 0.5, 0.5, 0.5], ["Ge", "2g", 0, 0.5, 0.876], ["Si", "1d", 0, 0, 0.5]], "relaxed_in": "r²SCAN", "starting_structure": "a calculated one from the Alexandria database"}, "ground_state": {"method": "r²SCAN", "program": "dft", "energy_above_hull_meV_per_atom": 129, "band_gap_eV": 0.0, "magnetic_order": "none"}, "run_times": {"this_property": ["HSE06 single point with band energies (10 atoms, 64 k-points, bands at 9 k-points): 28 s on 16 vCPUs (AMD EPYC)."]}}